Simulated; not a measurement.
{"formula": "NiZn2Al", "space_group": "Pmmn", "property": "optical response and colour of a metal", "method": {"name": "r²SCAN", "program": "dft", "known_error": "In our tests on 21 metals, its reflectance near 633 nm missed the measured one by 4 percentage points in the median, but by 19 to 28 in copper, TiN and AuAl₂, and in an earlier test by 38 in VN."}, "notes": ["The spectrum is that of independent particles, without local fields or spin–orbit coupling. The free electrons' damping isn't calculated, but taken as 0.1 eV. The transitions between bands are smeared by 0.1 eV, and their lifetimes, which would smooth peaks and dips, are left out.", "A reflectance is a flat surface's at normal incidence, and the colour is that of its mirror reflection in daylight. They and ε are means over polarisations. The film is free-standing and has that mean ε, and the sunlight is AM1.5G. The sphere is far smaller than the wavelength, and a value for a range is a mean over photon energy. The dip is the lowest clear local minimum from 390 to 750 nm, and its place is only rough.", "The lowest plasmon is taken as the first energy at which ε₁ rises through zero with an ε₂ under 2, or under 5 if that zero is sharp. The strongest peak of energy loss can lie far higher. Over 8 eV ε₁ often grazes zero, so the plasmon can be many eV wide, and another zero could have counted. Its energy hasn't been tested against measurement."], "values": {"unscreened_plasma_energy_of_free_electrons_eV": 6.37, "least_unscreened_plasma_energy_over_polarisations_eV": 5.26, "polarisation_of_plasmon_and_onset": "along a", "lowest_plasmon_eV": 15.34, "interband_onset_eV": null, "reflectance_percent": {"450 nm": 61, "550 nm": 57, "633 nm": 52, "650 nm": 50}, "permittivity_at_633_nm": {"ε1": 11, "ε2": 24}, "dip_in_reflectance": {"wavelength_nm": 750, "reflectance_percent": 43}, "interband_ε2": {"0.5 eV": 52, "0.75 eV": 18, "1 eV": 11, "1.25 eV": 16, "1.5 eV": 12, "2 eV": 25, "3 eV": 18, "5 eV": 9.6}, "colour_CIELAB": {"L*": 80, "a*": -2, "b*": -4, "C*": 4}, "sunlight_absorbed_by_an_opaque_piece_percent": 38, "daylight_through_a_10_nm_film_percent": 16, "width_of_hyperbolic_range_eV": 0.0, "absorption_of_a_small_sphere_in_water_um2_per_um3": {"400 to 700 nm": 10, "700 to 1350 nm": 7.1}, "mean_interband_ε2_from_800_to_2500_nm": 18}, "structure": {"origin_choice": 2, "cell": {"a": 4.231, "b": 5.205, "c": 4.644}, "sites": [["Ni", "2a", 0.25, 0.25, 0.156], ["Zn", "4e", 0.25, 0.003, 0.6563], ["Al", "2b", 0.25, 0.75, 0.135]], "relaxed_in": "r²SCAN", "starting_structure": "a calculated one from the Open Quantum Materials Database"}, "ground_state": {"method": "r²SCAN", "program": "dft", "energy_above_hull_meV_per_atom": 100, "magnetic_order": "none"}, "notes_on_the_results": {"notes": ["The free electrons' plasma energy is 6.37 eV (7.2 along a, 6.5 along b and 5.3 along c). The plasmon is given for light polarised along a, where the crystal conducts best. That polarisation's ε₁ first rises through zero at 1.70 eV, but with an ε₂ of 17 that is too damped to count as a plasmon. The lowest zero that is sharp, or has little loss, is the plasmon at 15.34 eV.", "Up to 8 eV, the mean ε₂ of the transitions between bands has local peaks of 27 at 2.3 eV and 16 at 4.4 eV. For light polarised along a, the ε₂ of the transitions between bands is already over 1 at 0.3 eV, the lowest energy that is looked at, so no onset is given. A clear window, in which it stays under 1 just above the plasmon, is looked for only where the plasmon lies under 5 eV.", "At 633 nm, depending on the polarisation, it reflects 55% along a, 52% along b and 50% along c, a contrast of 5 points.", "Between 0.5 and 5 eV, a small sphere of it in water absorbs with its most prominent peak at 1.53 eV, where its cross-section for each volume is 13 μm² per μm³ and ε is −3.4 + 8.6i for the polarisation that absorbs most. By 5 eV that cross-section has risen further, to 46. The sphere's plasmon needs ε₁ near −3.5 and a small ε₂.", "From 2.10 eV to 2.74 eV, ε₁ is negative for one polarisation and positive for another, and that is the widest of several such stretches. But to count as hyperbolic it has to be larger in size than ε₂ in both, and no such range is 0.05 eV wide. Within that stretch it comes nearest at 2.46 eV, where ε is −6.4 + 22i along a, −3.9 + 30i along b and 8.3 + 29i along c."]}, "run_times": {"this_property": ["r²SCAN single point with independent-particle optics (8 atoms, 560 k-points, 280-point k-mesh for the optics, 89 bands, k·p interpolation between the k-points): 2.0 min on 4 vCPUs (Intel Xeon)."]}}